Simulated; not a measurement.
{"title": "GeH₄(g) → GeH₃* + H*, at an atom of a step's edge and the lower terrace's nearest (bare Si and bare C) on otherwise H-covered 4H-SiC(000-1) with bilayer steps", "sort": "dissociative adsorption", "process": "epitaxy on 4H-SiC from the vapour, or its doping, pretreatment or contamination", "equation": "GeH₄(g) → GeH₃* + H*", "surface": "H-covered 4H-SiC(000-1) with bilayer steps: the face that ends in C, with a strip of the top bilayer, four zigzag chains wide, that runs along ⟨11-20⟩ and repeats every eight. The slab is two atomic layers thinner between the strips. The site is at the edge that ends in atoms with one dangling bond each. At the other edge, a top atom of Si is bonded to the lower terrace, and one of C bears two H. The terraces are far narrower than an off-axis wafer's, and only one of the polytype's two sorts of bilayer is on top. Each dangling bond bears H, except at the reacting site. The site is an atom of a step's edge and the lower terrace's nearest (Si and C), which are bare. What it costs to uncover a site isn't counted. In the equation, * marks a group on the surface.", "molecules": ["germane"], "series": [{"series": "dissociative adsorption, as the reaction changes (crystal: 4H-SiC; face: (000-1) with bilayer steps; cover of the other sites: H; at an atom of a step's edge and the lower terrace's nearest (bare Si and bare C))", "what_changes": "the reaction", "here": "GeH₄(g) → GeH₃* + H*"}, {"series": "dissociative adsorption, as the face changes (reaction: GeH₄(g) → GeH₃* + H*; crystal: 4H-SiC; cover of the other sites: H; site: an atom of a step's edge and the lower terrace's nearest)", "what_changes": "the face", "here": "(000-1) with bilayer steps, at an atom of a step's edge and the lower terrace's nearest (bare Si and bare C)"}, {"series": "dissociative adsorption, as the site changes (reaction: GeH₄(g) → GeH₃* + H*; crystal: 4H-SiC; face: (000-1) with bilayer steps; cover of the other sites: H)", "what_changes": "the site", "here": "at an atom of a step's edge and the lower terrace's nearest (bare Si and bare C)"}], "method": {"slab": "The slab has 6 atomic layers, and was built at the bulk's r²SCAN+rVV10 lattice constants. Its lowest two layers are held, as is the underside's ending of H. The top's reconstruction and cover were chosen, and weren't tested against others. For this record DFT relaxed all but the 96 held atoms of the slab's 230 (Si₈₀C₈₀H₇₀), in a periodic cell of 12.30 by 21.30 Å at 90° (2.62 nm²) that is 22.5 Å high.", "dft": "Plane-wave PAW DFT in our DFT code, with a cutoff of 510 eV (around which the plane waves fade out), the single k-point (0.25, 0.25), Gaussian smearing of 0.02 eV and a dipole correction. Each gas is one molecule in a box, at the same cutoff. Structures were converged on r²SCAN+rVV10's own forces, to 0.03 eV/Å unless a doubt says otherwise, by our optimiser, in which a learned potential only chooses the next point. Each energy is then a single point with a search for lower electronic states, magnetic ones included. The values in HSE06-D3(BJ), rev-vdW-DF2 and RPBE are such single points on r²SCAN+rVV10's structures, and not those methods' own minima or saddles. RPBE has no dispersion term, so can put a state that dispersion binds, as it does a large adsorbed molecule, far too high.", "search": "Paths were searched with the potential PET-MAD (PET-MAD-S 1.6, learned from r²SCAN without spin), with D3(BJ) added. From 2 choices of reacting atoms it relaxed 95 poses with the bonds half made, tried to climb from 3 of them to saddles, and drove the bonds from 10 other starts, and found 10 paths, repeats included. The choices were of these sorts: GeH₃ goes to the Si atom and H to the C atom; GeH₃ goes to the C atom and H to the Si atom. DFT puts this surface lowest with opposed spins on its two bare atoms, but the potential knows no spin and searched on the closed shell's structure, so a radical's route could have been missed. 3 of the lowest paths were then tried in DFT. The record gives one that runs downhill from the gas if there is one, and otherwise the lowest, preferring those without side reactions. A lower path, or another reaction altogether, may exist. Any barrier between the gas and the path's start wasn't searched for in DFT.", "zero_point_terms": "They are harmonic, from the vibrations of 15 atoms at and around the reacting bonds, with all the others held. Each is for r²SCAN+rVV10's own states, and needn't suit a method whose value is between others."}, "known_errors": ["This sort of step missed our check against measurements. Against 3 measured activation energies of hydrides' and HCl's sticking on Si(001) and Ge(001), with zero-point terms added and the lowest of our mechanisms for each, r²SCAN+rVV10 was off by 0.33 eV on average (98% of their mean size), and too low in each. On the same structures the error was 0.26 eV (77%) in HSE06-D3(BJ), 0.21 eV (62%) in rev-vdW-DF2, 0.19 eV (57%) in RPBE. An apparent activation energy of sticking is only a rough measure of the saddle's energy from the gas.", "In 94 random steps of this kind, a second search with two to four times the tries found a path more than 0.1 eV lower, or one with no barrier, in 6, where barriers averaged 1.0 eV. Six slower ones hadn't ended, and neither search can find a mechanism that wasn't among its routes.", "On our structures, mostly of non-metals, VASP's single points repeated 133 of r²SCAN+rVV10's barriers to 0.008 eV on average (1% of their mean size), and 159 reaction energies to 0.012 eV (1%). A finer k-mesh moved such values by under 0.01 eV on average (under 1%), and by 0.17 eV at most.", "Energies are electronic ones, extrapolated to no smearing, with no zero-point, thermal or entropy terms and no spin–orbit coupling. They hold for this slab and coverage, and the slab's size wasn't varied for this case."], "reacting_bonds": {"site_and_mechanism": "GeH₃ goes to the C atom and H to the Si atom", "bonds_to_form": ["Ge231–C42", "H232–Si19"], "bonds_to_break": ["Ge231–H232"]}, "outcome": "No barrier was found along this path. DFT followed it downhill to the reacted state. It starts 0.20 eV below the reactants apart, with the gas's nearest atom 2.6 Å from one of the surface's. That took a rough scan of the bonds' lengths out of a shallow minimum, which rose by no more than 0.05 eV. The gas can also stay whole, as the adsorbed complex, and the barrier from that is unknown.", "values": [{"quantity": "barrier from the path's start to its end", "definition": "No saddle was found, in r²SCAN+rVV10. The other methods didn't test that.", "eV": {"r²SCAN+rVV10": 0.0}}, {"quantity": "adsorption energy", "definition": "The energy of the adsorbed complex less that of the reactants apart. It's negative where the gas binds, before it reacts. Only places near the reacting sites were searched.", "eV": {"r²SCAN+rVV10": -0.24, "HSE06-D3(BJ)": -0.38, "rev-vdW-DF2": -0.24, "RPBE": 0.12}, "agreement": "The slab's 3 methods with dispersion agree on the sign, and span 0.14 eV, or 58% of r²SCAN+rVV10's value. RPBE, without dispersion, has the opposite sign to r²SCAN+rVV10.", "zero_point_term_to_add_eV": {"r²SCAN+rVV10": 0.02}}, {"quantity": "reaction energy", "definition": "The energy of the path's end less that of the reactants apart. It's negative where the step releases energy. The product is the minimum in which this path ends, and may not be the lowest.", "eV": {"r²SCAN+rVV10": -2.63, "HSE06-D3(BJ)": -3.09, "rev-vdW-DF2": -2.58, "RPBE": -1.68}, "agreement": "The slab's 3 methods with dispersion agree on the sign, and span 0.51 eV, or 19% of r²SCAN+rVV10's value. RPBE, without dispersion, has the same sign as r²SCAN+rVV10.", "zero_point_term_to_add_eV": {"r²SCAN+rVV10": 0.14}}, {"quantity": "reaction energy to the lowest product found", "definition": "The same equation's energy, to the lowest product of a separate search over sites and conformers, which a learned potential proposed and DFT relaxed. No path to that product was calculated. This case's series take this value. Its route or site, before it relaxed: GeH₃ goes to the Si atom and H to the C atom. In it Si19 is bonded to C2, C3, C47 and Ge231; C42 is bonded to H232, Si74, Si75 and Si70; Ge231 is bonded to H233, H234, H235 and Si19; H232 is bonded to C42.", "eV": {"r²SCAN+rVV10": -3.56, "HSE06-D3(BJ)": -3.95, "rev-vdW-DF2": -3.51, "RPBE": -2.89}, "agreement": "The slab's 3 methods with dispersion agree on the sign, and span 0.44 eV, or 12% of r²SCAN+rVV10's value. RPBE, without dispersion, has the same sign as r²SCAN+rVV10."}], "states": {"about": "All of these are r²SCAN+rVV10's, unless a key names another method. An atom's number is its place in the cell, and a bonded neighbour is any atom within about 1.3 times the sum of the covalent radii, which at a saddle can be a mere contact. Energies count from the surface before the step, with any arriving gas far away. Stiff vibrations are the harmonic ones above 1300 cm⁻¹, of the atoms around the reacting bonds alone. Atoms' moments are Hirshfeld's. A slab's gap and edges are those of the whole thin slab at its k-points, surface states and underside included, so they aren't the material's own. Those points omit Γ, so they can overstate even the slab's gap, and serve only to compare states. Where a molecule has no bound empty level, its LUMO is a state of its box. The dipole is the whole cell's, and is positive where its positive end is on top.", "in_order": [{"state": "the surface before the step", "is": "a minimum", "stiff_vibrations_per_cm": [3015, 3017], "bonded_neighbours_Å": {"Si19": "C2 1.87, C47 1.87, C3 1.87", "C42": "Si75 1.83, Si74 1.84, Si70 1.84"}, "bader_charges_e": {"Si19": 2.2, "C42": -2.34}, "moments_muB": {"cell": 0.0, "C42": -0.54, "Si19": 0.52}, "gap_eV": {"r²SCAN+rVV10": 0.94, "HSE06-D3(BJ)": 1.42}, "band_edges_from_the_vacuum_eV": {"r²SCAN+rVV10": {"highest_filled": -3.8, "lowest_empty": -2.86}, "HSE06-D3(BJ)": {"highest_filled": -4.03, "lowest_empty": -2.61}}, "dipole_e_Å": 2.48}, {"state": "the arriving gas", "is": "a molecule of GeH₄", "lengths_Å": {"Ge231–H232": 1.52}, "stiff_vibrations_per_cm": [2165, 2175, 2176, 2176], "bonded_neighbours_Å": {"Ge231": "H232 1.52, H235 1.52, H234 1.52, H233 1.52", "H232": "Ge231 1.52"}, "bader_charges_e": {"Ge231": 1.32, "H232": -0.33}, "homo_lumo_gap_eV": {"r²SCAN+rVV10": 8.5, "HSE06-D3(BJ)": 8.66}}, {"state": "the adsorbed complex", "is": "a minimum off the path, the lowest that was found with the gas whole, which may lie at another site", "energy_eV": -0.24, "lengths_Å": {"Ge231–H232": 1.52, "Ge231–Si19": 3.99, "H234–H225": 2.38}, "stiff_vibrations_per_cm": [2121, 2155, 2163, 2177, 3014, 3016], "bonded_neighbours_Å": {"Si19": "C2 1.87, C47 1.87, C3 1.87", "H225": "C43 1.10", "Ge231": "H233 1.52, H232 1.52, H234 1.52, H235 1.53", "H232": "Ge231 1.52", "H234": "Ge231 1.52"}, "bader_charges_e": {"Si19": 2.2, "H225": 0.02, "Ge231": 1.31, "H232": -0.33, "H234": -0.33, "sum over the atoms from the gas": -0.02}, "moments_muB": {"cell": 0.0, "C42": -0.55, "Si19": 0.49}, "gap_eV": {"r²SCAN+rVV10": 0.93, "HSE06-D3(BJ)": 1.44}, "dipole_e_Å": 2.43}, {"state": "the path's start", "is": "a minimum", "energy_eV": -0.2, "lengths_Å": {"Ge231–C42": 4.38, "H232–Si19": 2.9, "Ge231–H232": 1.53}}, {"state": "the path's end", "is": "a minimum", "energy_eV": -2.63, "lengths_Å": {"Ge231–C42": 2.02, "H232–Si19": 1.48, "Ge231–H232": 2.48}, "stiff_vibrations_per_cm": [2106, 2116, 2193, 2242, 3005, 3010], "bonded_neighbours_Å": {"Si19": "H232 1.48, C3 1.86, C47 1.87, C2 1.88", "C42": "Si75 1.90, Si70 1.90, Si74 1.90, Ge231 2.02", "Ge231": "H235 1.51, H234 1.53, H233 1.53, C42 2.02, Si70 2.98", "H232": "Si19 1.48"}, "bader_charges_e": {"Si19": 2.88, "C42": -2.49, "Ge231": 1.38, "H232": -0.72, "sum over the atoms from the gas": -0.39}, "gap_eV": {"r²SCAN+rVV10": 3.28, "HSE06-D3(BJ)": 3.88}, "dipole_e_Å": 2.42, "other_bonds_since_the_reactants": "Si70–Ge231 formed"}]}, "structures": {"about": "Positions in Å of the reacting groups and the atoms that hold them, with the vacuum along +z. The slab is periodic in its plane, so two bonded atoms may be printed a cell apart. The minima and saddles are r²SCAN+rVV10's.", "the path's start": "C2 4.60 9.72 13.12; C3 7.68 9.70 13.12; Si19 6.13 8.88 12.47; C42 4.62 6.23 10.47; C47 6.15 8.89 10.61; Si70 4.61 4.44 10.02; Si74 3.07 7.11 10.01; Si75 6.16 7.11 10.01; Ge231 5.95 4.99 14.46; H232 6.12 6.46 14.07; H233 4.69 4.44 13.80; H234 7.16 4.19 13.98; H235 5.83 4.84 15.97", "the path's end": "C2 4.61 9.70 13.12; C3 7.70 9.79 13.11; Si19 6.19 8.91 12.49; C42 4.62 6.19 10.71; C47 6.15 8.88 10.62; Si70 4.61 4.43 10.00; Si74 3.08 7.09 10.04; Si75 6.15 7.10 10.03; Ge231 4.71 5.75 12.67; H232 6.40 7.53 12.99; H233 3.62 4.72 13.00; H234 6.06 5.08 12.97; H235 4.56 6.80 13.74"}, "run_times": ["relaxations with the learned potential PET-MAD and D3(BJ) (230 atoms): 41 s on 8 vCPUs (Intel Xeon).", "r²SCAN+rVV10 relaxation in our DFT code, with the learned potential PET-MAD choosing the steps, 6 runs (230 to 235 atoms): 83 to 739 s each on 16 vCPUs (AMD EPYC).", "r²SCAN+rVV10 single point in our DFT code, with a search for lower electronic states, 8 runs (230 to 235 atoms): 181 to 1,141 s each on 16 vCPUs (AMD EPYC, Intel Xeon).", "search for the step's paths with the learned potential PET-MAD and D3(BJ) (235 atoms): 1,259 s on 16 vCPUs (AMD EPYC).", "r²SCAN+rVV10 relaxation of a molecule in our DFT code, with the learned potential PET-MAD choosing the steps (5 atoms): 18 s on 8 vCPUs (AMD EPYC).", "r²SCAN+rVV10 single point of a molecule in our DFT code, with a search for lower electronic states (5 atoms): 19 s on 8 vCPUs (AMD EPYC).", "r²SCAN+rVV10 search for saddles and their ends in our DFT code, with the learned potential PET-MAD choosing the steps (235 atoms): 24,837 s on 16 vCPUs (Intel Xeon 6975P-C).", "rev-vdW-DF2 single point of a molecule in our DFT code, with a search for lower electronic states (5 atoms): 11 s on 8 vCPUs (AMD EPYC).", "RPBE single point of a molecule in our DFT code, with a search for lower electronic states (5 atoms): 6 s on 8 vCPUs (AMD EPYC).", "HSE06-D3(BJ) single point of a molecule in our DFT code, with a search for lower electronic states (5 atoms): 16 s on 8 vCPUs (AMD EPYC).", "rev-vdW-DF2 single point in our DFT code, with a search for lower electronic states, 2 runs (230 to 235 atoms): 106 to 213 s each on 16 vCPUs (AMD EPYC).", "RPBE single point in our DFT code, with a search for lower electronic states, 2 runs (230 to 235 atoms): 157 to 167 s each on 16 vCPUs (AMD EPYC, Intel Xeon).", "HSE06-D3(BJ) single point in our DFT code, with a search for lower electronic states (230 atoms): 27 s on one H200.", "rev-vdW-DF2 single points on 2 structures in our DFT code, with a search for lower electronic states (235 atoms): 481 s on 16 vCPUs (Intel Xeon).", "RPBE single points on 2 structures in our DFT code, with a search for lower electronic states (235 atoms): 319 s on 16 vCPUs (Intel Xeon).", "HSE06-D3(BJ) single points on 2 structures in our DFT code, with a search for lower electronic states (235 atoms): 1,513 s on 16 vCPUs (AMD EPYC).", "r²SCAN+rVV10 force constants by finite differences in our DFT code, 3 runs (230 to 235 atoms): 3,460 to 9,178 s each on 16 vCPUs (AMD EPYC, Intel Xeon).", "r²SCAN+rVV10 force constants by finite differences in our DFT code (5 atoms): 53 s on 8 vCPUs (AMD EPYC).", "search for the lowest product with the learned potential PET-MAD and D3(BJ) (235 atoms): 727 s on 16 vCPUs (AMD EPYC).", "HSE06-D3(BJ) single point in our DFT code, with a search for lower electronic states (235 atoms): 1,024 s on 16 vCPUs (AMD EPYC).", "a run of our DFT code that needed more memory (235 atoms): 1,356 s on 16 vCPUs (AMD EPYC).", "ωB97M-V single point in our DFT code, with a search for lower electronic states (235 atoms): 3,847 s on 32 vCPUs (AMD EPYC 9755)."]}